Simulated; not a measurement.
{"formula": "LiIrCdH6", "space_group": "F-43m", "property": "refractive index and optical absorption", "method": {"name": "r²SCAN by independent particles, moved to HSE06's gap, without excitons, local fields, phonons or spin–orbit coupling", "program": "dft", "known_error": "In our tests on 54 crystals with direct gaps over 1.2 eV, it missed the refractive index measured below the gap by 3% on average, while Abbe numbers were about a quarter too high, and absorption near the edge was often only half the measured."}, "notes": ["If p, d or f levels of Ir form a band edge, spin–orbit coupling mixes them, which can brighten a weak or forbidden transition, though not one that parity forbids.", "If this gap lies between the filled and the empty d levels of Ir, excitations within that shell can absorb light far below it.", "The onsets share the error of HSE06's gap. In our tests on nine compounds of Pd, Pt or Ir without moments, none an oxide, fluoride or chloride, HSE06 missed the measured gap by 0.3 eV on average, either way.", "Coordinates of k are in the reciprocal axes of the conventional cell.", "The remaining notes are on the crystal's structure and ground state.", "The gap in r²SCAN is typically 20 to 30% too narrow, by our tests."], "caution": "Some of these results are doubtful; see the notes after them.", "structure": {"cell": {"a": 6.787}, "sites": [["Li", "4a", 0, 0, 0], ["Ir", "4c", 0.25, 0.25, 0.25], ["Cd", "4b", 0.5, 0.5, 0.5], ["H", "24g", 0.0061, 0.25, 0.25]], "relaxed_in": "r²SCAN", "starting_structure": "a calculated one, made by putting other elements into a structure from the Materials Project or the Crystallography Open Database and relaxing it with the learned potential PET-OMat"}, "values": {"refractive_index_at_long_wavelengths": 2.17, "electronic_permittivity": 4.7, "refractive_index_at_589_nm": 2.22, "abbe_number": 31, "onset_of_direct_absorption_at_1_per_μm_eV": 5.42, "onset_above_band_gap_eV": 1.0, "onset_of_direct_absorption_at_10_per_μm_eV": 5.68, "direct_absorption_at_589_nm_per_μm": 0, "efficiency_of_an_ideal_solar_cell_0.5_μm_thick_by_direct_absorption_percent": 0.0}, "ground_state": {"method": "r²SCAN", "program": "dft", "energy_above_hull_meV_per_atom": 0, "magnetic_order": "none"}, "notes_on_the_results": {"notes": ["Every transition is moved up by 0.92 eV, which makes the least direct gap 5.21 eV, as in HSE06. The band gap in HSE06 is 4.42 eV, and without phonons nothing is absorbed between the two.", "The transition across r²SCAN's least direct gap, at a point near k = (0.78, 0, 0), is weak: its Kane energy 2|p|²/m is 0.04 eV, as a mean over polarisations. That is summed over the 2 transitions within about 0.03 eV of the lowest. The first transition at that point whose mean Kane energy is 1 eV or more lies 1.65 eV higher.", "Up to 12 eV, the mean ε₂, smoothed by 0.1 eV, has peaks of 4.8 at 5.8 eV, 11 at 7.1 eV, 7.8 at 8.9 eV and 7.8 at 10.0 eV.", "Spin–orbit coupling, which is left out, narrows the least direct gap by 0.26 eV, and may move the onsets by as much."]}, "run_times": {"this_property": ["HSE06 single point with band energies (9 atoms, 4×4×4 k-mesh, bands at 2 k-points): 8 s on 16 vCPUs (AMD EPYC).", "r²SCAN single point with independent-particle optics (9 atoms, 6×6×6 k-mesh, 49 bands, k·p interpolation between the k-points): 13 s on 4 vCPUs (AMD EPYC).", "r²SCAN single point with independent-particle optics (9 atoms, 6×6×6 k-mesh, 1 k-point for the optics, 19 empty bands): 3 s on 4 vCPUs (AMD EPYC).", "Together these used 3.2 vCPU-minutes."]}}